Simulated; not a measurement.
{"formula": "CuAuSe4", "space_group": "P2_1/m", "property": "point defect", "of": {"defect": "O on Se's site", "site": ["Se", "4f", 0.1038, 0.4995, 0.3054]}, "method": {"name": "r²SCAN supercell at one k-point, searched from several starting structures in PBEsol, corrected for its size, and set against HSE06's band edges", "program": "VASP 6.6.1, with our DFT code for the band edges and the permittivity, and pydefect 0.10.1 for the correction"}, "notes": ["O₂ is taken as no richer than at 1000 K and 1 bar, and all else is at 0 K.", "The remaining notes are on the crystal's structure and ground state.", "r²SCAN puts Cu's and Ag's filled d levels too high, so such a compound's gap is typically 0.6 to 1.1 eV too narrow, and can close."], "caution": "Some of these results are doubtful; see the notes after them.", "structure": {"cell": {"a": 4.488, "b": 7.453, "c": 8.124, "beta": 93.62}, "sites": [["Cu", "2e", 0.4605, 0.25, 0.3385], ["Au", "2a", 0, 0, 0], ["Se", "2e", 0.5676, 0.25, 0.632], ["Se", "2e", 0.6541, 0.25, 0.0675], ["Se", "4f", 0.1038, 0.4995, 0.3054]], "relaxed_in": "r²SCAN", "starting_structure": "a measured one from the Crystallography Open Database"}, "values": {"host_band_gap_eV": 0.48, "stable_charges": [0], "transition_levels": [], "formation_energy_with_fermi_level_at_valence_band_top_eV": {"0": 1.23, "-1": 2.08, "-2": 3.06}, "formation_energy_with_fermi_level_in_mid_gap_eV": 1.23, "growth_for_these_energies": {"favours_the_defect": "most", "chemical_potentials_from_elements_at_0_K_eV": {"O": -1.18, "Se": -0.01}, "in_equilibrium_with": ["solid AuSe from the Materials Project", "solid CuSe from our own calculations", "solid CuSeO₃ from the Materials Project"]}}, "ground_state": {"method": "r²SCAN", "program": "our DFT code", "energy_above_hull_meV_per_atom": 0, "magnetic_order": "none"}, "notes_on_the_results": {"notes": ["Charges from +2 to −2 were calculated, in a supercell of 48 atoms whose images lie 11.0 Å apart. There, at one mean-value k-point, away from Γ, VASP relaxed 20 defect structures with PBEsol, and then, with r²SCAN, the best at each charge that the defect held. A relaxation stops, often at its first step in the second functional, once it is predicted to gain under 4 meV more in the first or 8 meV in the second, and that gain is counted. One that runs out of steps may have up to 50 meV left. The size correction (after Kumagai and Oba) uses a static permittivity of 12 to 22 by axis. Of three sites it is on the one that is lowest at a charge of 0, by 0.10 and 0.16 eV in PBEsol. Its other charges were started only there, and on another site its levels may differ.", "Aligned by the mean electrostatic potential, HSE06's valence-band top lies 0.36 eV below r²SCAN's, and its conduction-band bottom 0.02 eV above r²SCAN's, whose gap is 0.10 eV with the supercell's settings. These values leave out spin–orbit coupling, which widens the ground state's gap by 0.02 eV. Unless it is said below, a deep level stays put while those edges move, so its depth changes by that edge's shift.", "The defect is neutral at every Fermi level, with no level in the gap. No negative state was found to be stable in the gap (though the crossing (0/−1) lies only 0.37 eV inside the conduction band).", "At a charge of 0, it has 1 Se at 1.78 Å and 1 Au at 2.16 Å, where Se had 1 Se at 2.41 Å, 1 Cu at 2.46 Å and 1 Au at 2.50 Å (of which 1 Cu is now 3.36 Å away), and lies 0.5 Å off the site.", "At a charge of −1 and −2, where it isn't stable, the last carriers may be the band's own, which only so small a cell holds near the defect. An electron that might trap itself beside it wasn't sought. Only the nearest neighbours are listed, so longer bonds may be left out."], "on_the_method": {"known_error": "This sort of defect wasn't checked systematically, but donors' levels deeper than 0.1 eV were 0.4 eV from measured ones on average, and anion vacancies' 0.6 eV; formation energies were 0.5 eV off for Schottky and Frenkel pairs, nearly all in halides, and a like calculation of neutral oxygen vacancies was 0.8 eV off."}}, "run_times": {"this_property": ["Our DFT code, r²SCAN single point (12 atoms, 45 k-points): 13 s on 4 vCPUs (Intel Xeon).", "Our DFT code, HSE06 single point with band energies (12 atoms, 54 k-points, bands at 8 k-points): 5.4 min on 16 vCPUs (Intel Xeon).", "Our DFT code, HSE06 single point (12 atoms, 54 k-points): 2.1 min on 16 vCPUs (Intel Xeon).", "Our DFT code, r²SCAN single point with band energies (12 atoms, 72 k-points, bands at 4 k-points): 19 s on 4 vCPUs (Intel Xeon).", "Our DFT code, r²SCAN DFPT Γ-point phonons, permittivity and Born charges with their ground state (12 atoms, 160 k-points, further k-points of its own for the field's response): 6.1 min on 16 vCPUs (AMD EPYC).", "pydefect, finite-size charge corrections, 17 runs: 2 to 3 s each on 4 vCPUs, summing to 37 s.", "Its runs, timed or not, include those on the perfect crystal, and any on an element, but not those behind its hull of competing phases."]}}